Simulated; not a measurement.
{"formula": "TlCuRhCl6", "space_group": "C2", "property": "magnetic ordering temperature, exchange couplings and magnons", "method": {"name": "r²SCAN+U+rVV10 (U = 3 eV on Cu) fit to collinear orders' energies, with a classical Monte Carlo", "program": "The DFT code and UppASD 6.0.2", "known_error": "Our tests had too few crystals with such spins to give its error."}, "notes": ["These values belong to the calculated collinear order, which may well not be the real one, and another order would have others.", "The couplings are from the energies of collinear orders, with the relaxed crystal held. 14 runs were made, in cells of up to 36 atoms. The k-meshes have 24 to 45 points.", "Without a U, this fit gave KCuF₃ five times its measured temperature, so with spins on Cu its temperatures may be far too high.", "The Curie–Weiss temperature is much rougher than an ordering temperature, and can have the wrong sign where couplings compete.", "A coupling's neighbours are the number of such pairs that an atom of its first site has, on average.", "With the same couplings, quantum spins S would have mean-field and Curie–Weiss temperatures (S + 1)/S times as large as these classical ones.", "With a U the couplings and magnons may still be too strong. Classical spins order too low, which can hide that in the temperature.", "The values leave out spin–orbit coupling.", "The remaining notes are on the crystal's structure and ground state.", "In our tests on five chlorides and bromides, the gap in r²SCAN with a U was up to 1.5 eV too narrow.", "r²SCAN+U+rVV10 can choose the wrong magnetic order, or give one to a crystal that really has none.", "Where Cu is beyond divalent, the gap and the moments can be false: r²SCAN with a U gave both to LaCuO₃, whose films are paramagnetic metals (Wang et al., arXiv:2504.07369, 2025).", "With a U, an order of the d orbitals can distort a crystal far more than it really does."], "caution": "Some of these results are doubtful; see the notes after them.", "structure": {"cell": {"a": 6.336, "b": 10.399, "c": 6.996, "beta": 91.91}, "sites": [["Tl", "2a", 0, 0, 0], ["Cu", "2b", 0, 0.6772, 0.5], ["Rh", "2b", 0, 0.3433, 0.5], ["Cl", "4c", 0.13, 0.5126, 0.6955], ["Cl", "4c", 0.1578, 0.1941, 0.7079], ["Cl", "4c", 0.19, 0.8331, 0.6723]], "relaxed_in": "r²SCAN+U+rVV10 (U = 3 eV on Cu)", "starting_structure": "a calculated one from the Alexandria database"}, "values": {"neel_temperature_K": 3.5, "mean_field_temperature_K": 4.8, "curie_weiss_temperature_K": -0.56, "model_keeps_the_order": true, "magnon_bandwidth_meV": 3.2, "mean_spins_with_what_they_induce_μB": {"Cu": 1.0}, "chief_couplings": [{"pair": "Cu–Cu", "distance_Å": 6.34, "neighbours": 2, "spins": "parallel", "J_meV": 0.17}, {"pair": "Cu–Cu", "distance_Å": 7.0, "neighbours": 2, "spins": "opposed", "J_meV": -0.06}, {"pair": "Cu–Cu", "distance_Å": 9.19, "neighbours": 4, "spins": "parallel", "J_meV": 0.02}, {"pair": "Cu–Cu", "distance_Å": 9.28, "neighbours": 2, "spins": "opposed", "J_meV": -0.29}, {"pair": "Cu–Cu", "distance_Å": 9.35, "neighbours": 4, "spins": "parallel", "J_meV": 0.03}]}, "ground_state": {"method": "r²SCAN+U+rVV10", "program": "dft", "energy_above_hull_meV_per_atom": 55, "magnetic_order": "antiferromagnetic", "kind_of_order_is_decided_in_this_method": false}, "notes_on_the_results": {"notes": ["They are fitted to E = −Σ J e·e over pairs of unit vectors, so a positive J favours parallel spins. There are 6 couplings, out to 9.4 Å, which take in those of longer bonds. Of the couplings, 1 is too small to tell from none, and taken as none. The fit misses the energies by 0.04 meV per spin, where those energies span 1.0 meV per spin. So large a misfit could hide weak couplings that matter, so the results are rough.", "All of one atom's couplings add up to: Cu +1.25 meV. In such a sum each counts as positive where it favours this order. In the model, parallel spins lie 0.70 meV per spin above this order, with the structure held.", "In the model this order is stable against every small turn, so no spiral, canting or other order lies lower.", "The order's stiffness depends on distant couplings, which stand in for all longer ones, so the Monte Carlo's figure is rough.", "The magnons are from linear spin-wave theory without anisotropy, and long waves travel at 2.0 km/s in the fastest direction and 0.61 in the slowest. But the long waves depend too much on distant couplings for that to be given as a value.", "The remaining notes are on the crystal's structure and ground state.", "The crystal's relaxation began in space group P312 with 9 atoms in the primitive cell, and didn't keep that symmetry.", "The magnetic order is undecided, since the lowest states are too close to rank with confidence.", "The gap depends on the order: in r²SCAN+U+rVV10 and on the same k-points, another state, with a net moment of 1.0 μB per formula unit, has a gap that is 0.08 eV narrower."]}, "run_times": {"this_property": ["r²SCAN+U+rVV10 single point, 14 runs (spin-polarised): from 23 s (18 atoms, 45 k-points) to 2.5 min (36 atoms, 36 k-points) on 16 vCPUs (Intel Xeon), summing to 18 min.", "UppASD, classical Heisenberg Monte Carlo temperature scan with the model's ground state and spin waves (2 spins and 14 couplings per cell, supercells of some thousands of spins): 23 s on 16 vCPUs (AMD EPYC).", "Together these used 4.9 vCPU-hours."]}}